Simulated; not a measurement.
{"formula": "CuMnAsO6", "space_group": "P-31c", "property": "electric field gradients and quadrupole couplings", "method": {"name": "r²SCAN+U (U = 3 eV on Cu and 1.7 eV on Mn)", "program": "dft", "known_error": "In our tests on 74 crystals, none a known magnet or with a U, 83 quadrupole couplings lay typically 10% from the measured ones, but small ones can be far off, and in four salts with nearly degenerate d orbitals Fe's Mössbauer splittings were mostly 1.6 to 3 times too large."}, "notes": ["The gradients are for atoms at rest. Vzz is the tensor's principal value of largest size. A coupling is the size of eQVzz/h, for the isotope's tabulated quadrupole moment Q (Stone, IAEA, INDC(NDS)-0833, 2021).", "The gradients are those of the magnetic state, whose order, uneven filling of the orbitals or slight distortion can give a site a gradient or an asymmetry that the structure's symmetry forbids. Where it makes a site's atoms differ, the largest is given. An NQR line leaves out the hyperfine field of that order, which would split it.", "The remaining notes are on the crystal's structure and ground state.", "r²SCAN+U can choose the wrong magnetic order, or give one to a crystal that really has none."], "caution": "Some of these results are doubtful; see the notes after them.", "structure": {"cell": {"a": 4.797, "c": 8.563}, "sites": [["Cu", "2b", 0, 0, 0], ["Mn", "2c", "1/3", "2/3", 0.25], ["As", "2d", "2/3", "1/3", 0.25], ["O", "12i", 0.0079, 0.3601, 0.6316]], "relaxed_in": "r²SCAN+U (U = 3 eV on Cu and 1.7 eV on Mn)", "starting_structure": "a calculated one from the Alexandria database"}, "values": {"sites": {"Cu": {"Vzz_1e21_V_per_m2": 1.36, "asymmetry": 0.0, "Vzz_axis": "along c", "isotope": "63Cu", "quadrupole_coupling_size_MHz": 7.26, "highest_NQR_line_MHz": 3.63}, "Mn": {"Vzz_1e21_V_per_m2": 0.24, "asymmetry": 0.0, "isotope": "55Mn", "quadrupole_coupling_size_MHz": 1.89, "highest_NQR_line_MHz": 0.567}, "As": {"Vzz_1e21_V_per_m2": 1.63, "asymmetry": 0.0, "isotope": "75As", "quadrupole_coupling_size_MHz": 12.2, "highest_NQR_line_MHz": 6.11}, "O": {"Vzz_1e21_V_per_m2": -11.7, "asymmetry": 0.38, "isotope": "17O", "quadrupole_coupling_size_MHz": 7.23, "highest_NQR_line_MHz": 2.11}}}, "ground_state": {"method": "r²SCAN+U", "program": "dft", "energy_above_hull_meV_per_atom": 112, "magnetic_order": "ferrimagnetic"}, "notes_on_the_results": {"notes": ["By Löwdin's projections, Cu's d orbitals hold 9.05 electrons, and dxy + dx²−y² − (dxz + dyz)/2 − dz² is +0.02, with z along the axis of Vzz. These counts move charge from anions to cations, so they compare only between sites with like neighbours, and to about 0.03 electron. A positive imbalance makes Vzz more positive, but uneven p orbitals, which aren't counted, often outweigh it.", "At Mn, As and O, a coarser mesh of k-points may change the gradient by up to a quarter, or by 0.04 × 10²¹ V/m² where it is small.", "The remaining notes are on the crystal's structure and ground state.", "The Cu and Mn ions lie on a symmetry axis and, by a rough count from the net moment, may have their d level partly filled, and no run started from a Jahn–Teller distortion that alternates from ion to ion. So r²SCAN+U could have missed a gap that needs such a distortion, or an order of the orbitals or charges.", "The electrons with a U may settle in several states, and this is the lowest that a search found in this cell.", "The crystal comes out as a metal with its U, which suits insulators: a U favours moments, and an order of charges or orbitals that would open a gap can be missed."]}, "run_times": {"this_property": ["r²SCAN+U single point with electric field gradients, 2 runs (18 atoms, spin-polarised): 34 s (600 k-points) and 76 s (1,296 k-points) on 16 vCPUs (AMD EPYC).", "r²SCAN+U single point (18 atoms, 600 k-points, spin-polarised): 41 s on 16 vCPUs (AMD EPYC).", "Together these used 40 vCPU-minutes."]}}